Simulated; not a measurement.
{"material": "amorphous Er₀.₆Al₀.₄O₁.₀₉N₀.₂₇ on GaN", "family": "amorphous insulators on GaN and silicon carbide", "design": {"channel": "GaN", "host": "Er", "guest": "Al", "share": 0.4, "nitrogen": 0.2}, "what": "one periodic stack of amorphous Er₀.₆Al₀.₄O₁.₀₉N₀.₂₇ and GaN(0001), with two interfaces", "formula": "Al20Er30Ga120H18N136O60", "method": "Quenched from the melt with the learned potential PET-MAD, and partly relaxed in r²SCAN (our DFT code) with the channel's inner planes held. The barriers use this stack's line-up, HSE06 edges for the channel, and dielectric-dependent PBE0 edges for the vibrating glass. The channel is two mirrored halves, whose backs are capped with hydrogen and face each other across a gap.", "check_against_measurements": {"summary": "Barriers for holes were compared with 18 photoemission values from three groups, mostly of simple oxides on GaN. A change of insulator within one group's values was 0.63 eV off, against 1.03 eV for predicting no change, but among the metal oxides alone it was hardly better than predicting no change. Barriers for electrons failed the same check (1.6 eV off, no better than no change), and oxynitrides, the interface's own dipole and the other properties are unchecked.", "properties": {"barrier for holes": {"bar": "missed, with an error in a change of 0.63 eV, where 0.5 was allowed and predicting no change gives 1.03", "least_change_taken_as_resolved": "0.65 eV"}}, "failed": {"barrier for electrons": "an error in a change of 1.63 eV, against a bar of 0.50 and 1.60 for predicting no change"}}, "known_limit": "Against 12 measured cases on GaN and SiC, ten of this method's conduction edges were within about 0.8 eV, as often high as low. MgO's was about 3 eV too low, and that of an oxide of Al and Ti 1.5 eV too high. So a change in the barrier for electrons between insulators was no better than predicting none. Where our DFT code holds a lanthanide's 4f shell in the core, it uses pslibrary's PAW files with an added f projector. That projector was set by agreement with VASP, so a repeat in VASP isn't wholly independent.", "caveats": ["The learned potential treated Er as Y. DFT has Er with its 4f shell in the core, so the edges leave out any 4f levels.", "By our own rule, a cell is partly crystallised if its cations' strongest Bragg peak is over half a perfect crystal's. Glassy ones have 0.15 to 0.4 of it, and some lie between.", "The hybrid's gaps of these glasses can miss those of real films by about 2 eV either way. Silica's is 9.9 eV against a measured 8.9 (Afanas'ev and Stesmans, 2000), and MgO's barriers on GaN are 2.3 eV for holes and 0.1 for electrons, against a measured 1.2 and 2.8 (Supardan and colleagues, 2019)."], "quench_ps": 13.8, "partly_crystallised": false, "strongest_bragg_peak_of_the_cations": 0.266, "barriers_ev": {"electrons": 1.219, "holes": 0.236}, "r2scan_gap_at_one_k_point_ev": 1.969, "largest_force_left_ev_angstrom": 0.083, "structure_from_learned_potential": {"lattice_angstrom": [[9.567, 5.524, 0.0], [-9.567, 5.524, 0.0], [0.0, 0.0, 47.823]], "sites_fractional": [["Ga", 0.9986, 0.4989, 0.5874], ["Ga", 0.1655, 0.8331, 0.5897], ["Ga", 0.9962, 0.0006, 0.5886], ["Ga", 0.1647, 0.3336, 0.5853], ["Ga", 0.3355, 0.6633, 0.5873], ["Ga", 0.3325, 0.1664, 0.5791], ["Ga", 0.4932, 0.4949, 0.5876], ["Ga", 0.6708, 0.829, 0.5836], ["Ga", 0.495, 0.0036, 0.586], ["Ga", 0.6683, 0.3392, 0.5891], ["Ga", 0.8325, 0.6656, 0.5883], ["Ga", 0.8224, 0.1616, 0.5855], ["N", 0.1678, 0.6674, 0.5745], ["N", 0.3258, 0.9963, 0.5724], ["N", 0.1636, 0.165, 0.5734], ["N", 0.3313, 0.4974, 0.5721], ["N", 0.501, 0.8349, 0.5738], ["N", 0.5005, 0.3331, 0.5732], ["N", 0.6629, 0.6565, 0.5731], ["N", 0.8341, 0.0017, 0.5724], ["N", 0.6625, 0.1708, 0.5726], ["N", 0.8339, 0.5013, 0.5737], ["N", 0.9996, 0.8348, 0.5751], ["N", 0.9945, 0.3298, 0.5738], ["Ga", 0.1669, 0.6669, 0.5333], ["Ga", 0.332, 0.9973, 0.5314], ["Ga", 0.1642, 0.166, 0.5317], ["Ga", 0.3338, 0.5004, 0.532], ["Ga", 0.4998, 0.8333, 0.5326], ["Ga", 0.5027, 0.3355, 0.5319], ["Ga", 0.6665, 0.6645, 0.5324], ["Ga", 0.834, 0.0008, 0.532], ["Ga", 0.6663, 0.1678, 0.5323], ["Ga", 0.8335, 0.5002, 0.533], ["Ga", 0.0002, 0.8334, 0.5336], ["Ga", 0.9988, 0.3333, 0.5326], ["N", 0.0, 0.5, 0.519], ["N", 0.1667, 0.8333, 0.519], ["N", 0.0, 0.0, 0.519], ["N", 0.1667, 0.3333, 0.519], ["N", 0.3333, 0.6667, 0.519], ["N", 0.3333, 0.1667, 0.519], ["N", 0.5, 0.5, 0.519], ["N", 0.6667, 0.8333, 0.519], ["N", 0.5, 0.0, 0.519], ["N", 0.6667, 0.3333, 0.519], ["N", 0.8333, 0.6667, 0.519], ["N", 0.8333, 0.1667, 0.519], ["Ga", 0.0, 0.5, 0.4781], ["Ga", 0.1667, 0.8333, 0.4781], ["Ga", 0.0, 0.0, 0.4781], ["Ga", 0.1667, 0.3333, 0.4781], ["Ga", 0.3333, 0.6667, 0.4781], ["Ga", 0.3333, 0.1667, 0.4781], ["Ga", 0.5, 0.5, 0.4781], ["Ga", 0.6667, 0.8333, 0.4781], ["Ga", 0.5, 0.0, 0.4781], ["Ga", 0.6667, 0.3333, 0.4781], ["Ga", 0.8333, 0.6667, 0.4781], ["Ga", 0.8333, 0.1667, 0.4781], ["N", 0.1667, 0.6667, 0.4647], ["N", 0.3333, 1.0, 0.4647], ["N", 0.1667, 0.1667, 0.4647], ["N", 0.3333, 0.5, 0.4647], ["N", 0.5, 0.8333, 0.4647], ["N", 0.5, 0.3333, 0.4647], ["N", 0.6667, 0.6667, 0.4647], ["N", 0.8333, 1.0, 0.4647], ["N", 0.6667, 0.1667, 0.4647], ["N", 0.8333, 0.5, 0.4647], ["N", 0.0, 0.8333, 0.4647], ["N", 1.0, 0.3333, 0.4647], ["Ga", 0.1667, 0.6667, 0.4238], ["Ga", 0.3333, 1.0, 0.4238], ["Ga", 0.1667, 0.1667, 0.4238], ["Ga", 0.3333, 0.5, 0.4238], ["Ga", 0.5, 0.8333, 0.4238], ["Ga", 0.5, 0.3333, 0.4238], ["Ga", 0.6667, 0.6667, 0.4238], ["Ga", 0.8333, 1.0, 0.4238], ["Ga", 0.6667, 0.1667, 0.4238], ["Ga", 0.8333, 0.5, 0.4238], ["Ga", 0.0, 0.8333, 0.4238], ["Ga", 1.0, 0.3333, 0.4238], ["N", 0.0, 0.5, 0.4104], ["N", 0.1667, 0.8333, 0.4104], ["N", 0.0, 0.0, 0.4104], ["N", 0.1667, 0.3333, 0.4104], ["N", 0.3333, 0.6667, 0.4104], ["N", 0.3333, 0.1667, 0.4104], ["N", 0.5, 0.5, 0.4104], ["N", 0.6667, 0.8333, 0.4104], ["N", 0.5, 0.0, 0.4104], ["N", 0.6667, 0.3333, 0.4104], ["N", 0.8333, 0.6667, 0.4104], ["N", 0.8333, 0.1667, 0.4104], ["Ga", 0.0, 0.5, 0.3695], ["Ga", 0.1667, 0.8333, 0.3695], ["Ga", 0.0, 0.0, 0.3695], ["Ga", 0.1667, 0.3333, 0.3695], ["Ga", 0.3333, 0.6667, 0.3695], ["Ga", 0.3333, 0.1667, 0.3695], ["Ga", 0.5, 0.5, 0.3695], ["Ga", 0.6667, 0.8333, 0.3695], ["Ga", 0.5, 0.0, 0.3695], ["Ga", 0.6667, 0.3333, 0.3695], ["Ga", 0.8333, 0.6667, 0.3695], ["Ga", 0.8333, 0.1667, 0.3695], ["N", 0.1667, 0.6667, 0.3561], ["N", 0.3333, 1.0, 0.3561], ["N", 0.1667, 0.1667, 0.3561], ["N", 0.3333, 0.5, 0.3561], ["N", 0.5, 0.8333, 0.3561], ["N", 0.5, 0.3333, 0.3561], ["N", 0.6667, 0.6667, 0.3561], ["N", 0.8333, 1.0, 0.3561], ["N", 0.6667, 0.1667, 0.3561], ["N", 0.8333, 0.5, 0.3561], ["N", 0.0, 0.8333, 0.3561], ["N", 1.0, 0.3333, 0.3561], ["H", 0.3333, 1.0, 0.3347], ["H", 0.1667, 0.1667, 0.3347], ["H", 0.3333, 0.5, 0.3347], ["H", 0.5, 0.8333, 0.3347], ["H", 0.6667, 0.6667, 0.3347], ["H", 0.6667, 0.1667, 0.3347], ["H", 0.8333, 0.5, 0.3347], ["H", 0.0, 0.8333, 0.3347], ["H", 1.0, 0.3333, 0.3347], ["Ga", 0.9984, 0.5047, 0.9975], ["Ga", 0.1922, 0.8451, 0.9987], ["Ga", 0.0157, 0.0002, 0.0019], ["Ga", 0.1566, 0.3304, 0.9985], ["Ga", 0.333, 0.6619, 0.9992], ["Ga", 0.3358, 0.1852, 0.9972], ["Ga", 0.4989, 0.4985, 0.0067], ["Ga", 0.6712, 0.837, 0.0085], ["Ga", 0.4793, 0.0055, 0.9988], ["Ga", 0.6732, 0.3343, 0.9946], ["Ga", 0.8379, 0.6724, 0.0001], ["Ga", 0.8277, 0.1545, 0.9978], ["N", 0.1707, 0.6671, 0.0126], ["N", 0.3313, 0.0202, 0.016], ["N", 0.1696, 0.1761, 0.0143], ["N", 0.3299, 0.4958, 0.0136], ["N", 0.5013, 0.8375, 0.0116], ["N", 0.5099, 0.3381, 0.0131], ["N", 0.6657, 0.6672, 0.0149], ["N", 0.8428, 0.9982, 0.0144], ["N", 0.6616, 0.1614, 0.0112], ["N", 0.8321, 0.5012, 0.0123], ["N", 0.0112, 0.8302, 0.0134], ["N", 0.9903, 0.3316, 0.0118], ["Ga", 0.1656, 0.6665, 0.0536], ["Ga", 0.3324, 0.0023, 0.0551], ["Ga", 0.1688, 0.1688, 0.0543], ["Ga", 0.3308, 0.4987, 0.0548], ["Ga", 0.4977, 0.8343, 0.0545], ["Ga", 0.5012, 0.3304, 0.0542], ["Ga", 0.6679, 0.6658, 0.0562], ["Ga", 0.8374, 0.0031, 0.0554], ["Ga", 0.6659, 0.1665, 0.0527], ["Ga", 0.8328, 0.4988, 0.0531], ["Ga", 0.0023, 0.8327, 0.054], ["Ga", 0.9986, 0.3335, 0.0531], ["N", 0.0, 0.5, 0.0677], ["N", 0.1667, 0.8333, 0.0677], ["N", 0.0, 0.0, 0.0677], ["N", 0.1667, 0.3333, 0.0677], ["N", 0.3333, 0.6667, 0.0677], ["N", 0.3333, 0.1667, 0.0677], ["N", 0.5, 0.5, 0.0677], ["N", 0.6667, 0.8333, 0.0677], ["N", 0.5, 0.0, 0.0677], ["N", 0.6667, 0.3333, 0.0677], ["N", 0.8333, 0.6667, 0.0677], ["N", 0.8333, 0.1667, 0.0677], ["Ga", 0.0, 0.5, 0.1086], ["Ga", 0.1667, 0.8333, 0.1086], ["Ga", 0.0, 0.0, 0.1086], ["Ga", 0.1667, 0.3333, 0.1086], ["Ga", 0.3333, 0.6667, 0.1086], ["Ga", 0.3333, 0.1667, 0.1086], ["Ga", 0.5, 0.5, 0.1086], ["Ga", 0.6667, 0.8333, 0.1086], ["Ga", 0.5, 0.0, 0.1086], ["Ga", 0.6667, 0.3333, 0.1086], ["Ga", 0.8333, 0.6667, 0.1086], ["Ga", 0.8333, 0.1667, 0.1086], ["N", 0.1667, 0.6667, 0.122], ["N", 0.3333, 1.0, 0.122], ["N", 0.1667, 0.1667, 0.122], ["N", 0.3333, 0.5, 0.122], ["N", 0.5, 0.8333, 0.122], ["N", 0.5, 0.3333, 0.122], ["N", 0.6667, 0.6667, 0.122], ["N", 0.8333, 1.0, 0.122], ["N", 0.6667, 0.1667, 0.122], ["N", 0.8333, 0.5, 0.122], ["N", 0.0, 0.8333, 0.122], ["N", 1.0, 0.3333, 0.122], ["Ga", 0.1667, 0.6667, 0.1629], ["Ga", 0.3333, 1.0, 0.1629], ["Ga", 0.1667, 0.1667, 0.1629], ["Ga", 0.3333, 0.5, 0.1629], ["Ga", 0.5, 0.8333, 0.1629], ["Ga", 0.5, 0.3333, 0.1629], ["Ga", 0.6667, 0.6667, 0.1629], ["Ga", 0.8333, 1.0, 0.1629], ["Ga", 0.6667, 0.1667, 0.1629], ["Ga", 0.8333, 0.5, 0.1629], ["Ga", 0.0, 0.8333, 0.1629], ["Ga", 1.0, 0.3333, 0.1629], ["N", 0.0, 0.5, 0.1763], ["N", 0.1667, 0.8333, 0.1763], ["N", 0.0, 0.0, 0.1763], ["N", 0.1667, 0.3333, 0.1763], ["N", 0.3333, 0.6667, 0.1763], ["N", 0.3333, 0.1667, 0.1763], ["N", 0.5, 0.5, 0.1763], ["N", 0.6667, 0.8333, 0.1763], ["N", 0.5, 0.0, 0.1763], ["N", 0.6667, 0.3333, 0.1763], ["N", 0.8333, 0.6667, 0.1763], ["N", 0.8333, 0.1667, 0.1763], ["Ga", 0.0, 0.5, 0.2172], ["Ga", 0.1667, 0.8333, 0.2172], ["Ga", 0.0, 0.0, 0.2172], ["Ga", 0.1667, 0.3333, 0.2172], ["Ga", 0.3333, 0.6667, 0.2172], ["Ga", 0.3333, 0.1667, 0.2172], ["Ga", 0.5, 0.5, 0.2172], ["Ga", 0.6667, 0.8333, 0.2172], ["Ga", 0.5, 0.0, 0.2172], ["Ga", 0.6667, 0.3333, 0.2172], ["Ga", 0.8333, 0.6667, 0.2172], ["Ga", 0.8333, 0.1667, 0.2172], ["N", 0.1667, 0.6667, 0.2306], ["N", 0.3333, 1.0, 0.2306], ["N", 0.1667, 0.1667, 0.2306], ["N", 0.3333, 0.5, 0.2306], ["N", 0.5, 0.8333, 0.2306], ["N", 0.5, 0.3333, 0.2306], ["N", 0.6667, 0.6667, 0.2306], ["N", 0.8333, 1.0, 0.2306], ["N", 0.6667, 0.1667, 0.2306], ["N", 0.8333, 0.5, 0.2306], ["N", 0.0, 0.8333, 0.2306], ["N", 1.0, 0.3333, 0.2306], ["H", 0.3333, 1.0, 0.2519], ["H", 0.1667, 0.1667, 0.2519], ["H", 0.3333, 0.5, 0.2519], ["H", 0.5, 0.8333, 0.2519], ["H", 0.6667, 0.6667, 0.2519], ["H", 0.6667, 0.1667, 0.2519], ["H", 0.8333, 0.5, 0.2519], ["H", 0.0, 0.8333, 0.2519], ["H", 1.0, 0.3333, 0.2519], ["Er", 0.8384, 0.8355, 0.652], ["O", 0.1238, 0.8946, 0.6866], ["Er", 0.6461, 0.4399, 0.7955], ["N", 0.5373, 0.558, 0.8629], ["O", 0.6698, 0.8822, 0.6759], ["O", 0.6685, 0.3804, 0.7003], ["Er", 0.3102, 0.8246, 0.7695], ["Er", 0.4854, 0.1908, 0.7334], ["O", 0.7881, 0.1479, 0.625], ["O", 0.422, 0.7396, 0.9043], ["O", 0.9933, 0.3862, 0.9069], ["N", 0.0345, 0.7641, 0.7419], ["O", 0.6933, 0.2493, 0.886], ["N", 0.324, 0.9316, 0.8092], ["O", 0.8939, 0.6312, 0.8784], ["Al", 0.0579, 0.1307, 0.7584], ["O", 0.069, 0.9919, 0.7747], ["O", 0.9654, 0.0437, 0.6825], ["Er", 0.4775, 0.7125, 0.6989], ["O", 0.6951, 0.882, 0.849], ["O", 0.7781, 0.6839, 0.8232], ["Er", 0.3387, 0.9919, 0.6609], ["O", 0.1317, 0.0962, 0.7268], ["O", 0.6727, 0.8096, 0.925], ["O", 0.6105, 0.4641, 0.917], ["O", 0.1383, 0.1301, 0.9144], ["O", 0.6899, 0.8176, 0.6212], ["Al", 0.7177, 0.2486, 0.6962], ["Er", 0.5334, 0.6925, 0.7704], ["Er", 0.8013, 0.2338, 0.9299], ["O", 0.6584, 0.7822, 0.7278], ["Al", 0.1449, 0.9538, 0.7437], ["Er", 0.2978, 0.3702, 0.7066], ["O", 0.576, 0.1446, 0.673], ["Er", 0.1711, 0.5324, 0.9319], ["Er", 0.6602, 0.9307, 0.8897], ["O", 0.1637, 0.3379, 0.6239], ["N", 0.6695, 0.3451, 0.6291], ["Er", 0.0024, 0.2612, 0.8735], ["O", 0.7565, 0.4381, 0.8364], ["O", 0.0242, 0.7003, 0.819], ["O", 0.4433, 0.4418, 0.6251], ["Al", 0.3213, 0.7867, 0.8823], ["Er", 0.5072, 0.355, 0.6595], ["O", 0.1009, 0.4063, 0.7276], ["N", 0.4883, 0.0208, 0.6246], ["O", 0.3719, 0.573, 0.7357], ["O", 0.1989, 0.3037, 0.7662], ["O", 0.6145, 0.1294, 0.8181], ["O", 0.0441, 0.5948, 0.6884], ["O", 0.8081, 0.6943, 0.9637], ["Al", 0.1301, 0.057, 0.6897], ["O", 0.8491, 0.6788, 0.6878], ["O", 0.842, 0.6685, 0.6271], ["N", 0.4627, 0.2257, 0.7801], ["O", 0.3728, 0.8165, 0.6747], ["Er", 0.5069, 0.891, 0.8255], ["N", 0.6828, 0.332, 0.9551], ["Al", 0.0461, 0.4337, 0.6954], ["Er", 0.1884, 0.6622, 0.6484], ["Er", 0.7153, 0.123, 0.7725], ["Er", 0.5079, 0.5899, 0.9089], ["O", 0.1869, 0.8393, 0.6284], ["O", 0.283, 0.7188, 0.8476], ["Er", 0.5384, 0.8593, 0.6391], ["N", 0.4923, 0.5271, 0.6845], ["O", 0.8648, 0.0872, 0.9019], ["Al", 0.4421, 0.1225, 0.8126], ["Er", 0.7896, 0.0083, 0.7118], ["Er", 0.2307, 0.0048, 0.9381], ["O", 0.4442, 0.4613, 0.7949], ["O", 0.8885, 0.0963, 0.7542], ["N", 0.3548, 0.6485, 0.6265], ["N", 0.3051, 0.1898, 0.6782], ["O", 0.0059, 0.8263, 0.9208], ["N", 0.5378, 0.8986, 0.7751], ["N", 0.3538, 0.2369, 0.9584], ["O", 0.7776, 0.3405, 0.7875], ["N", 0.4212, 0.1744, 0.9054], ["O", 0.1742, 0.7201, 0.905], ["Al", 0.2137, 0.4783, 0.7559], ["O", 0.4411, 0.2253, 0.8419], ["Al", 0.518, 0.2976, 0.9369], ["Er", 0.6007, 0.3804, 0.873], ["O", 0.6696, 0.1469, 0.7278], ["Al", 0.0566, 0.7739, 0.8906], ["Al", 0.1946, 0.8179, 0.8347], ["O", 0.5886, 0.0375, 0.9214], ["Er", 0.9793, 0.2021, 0.6482], ["N", 0.3413, 0.9127, 0.967], ["Al", 0.3712, 0.3222, 0.7717], ["Al", 0.6462, 0.174, 0.6374], ["Er", 0.9305, 0.7619, 0.7826], ["Al", 0.7771, 0.2939, 0.824], ["O", 0.9858, 0.0187, 0.6268], ["O", 0.1335, 0.3287, 0.9605], ["O", 0.2567, 0.6049, 0.7808], ["O", 0.0014, 0.5046, 0.6263], ["Er", 0.4999, 0.8545, 0.9479], ["O", 0.1971, 0.4576, 0.6731], ["O", 0.9061, 0.2673, 0.8358], ["Er", 0.8403, 0.5721, 0.9355], ["N", 0.1667, 0.9032, 0.865], ["Er", 0.8501, 0.5142, 0.6532], ["Er", 0.9065, 0.9568, 0.9341], ["Er", 0.3495, 0.4919, 0.8343], ["Al", 0.8784, 0.6219, 0.8421], ["Al", 0.3154, 0.4779, 0.6402], ["O", 0.3572, 0.6438, 0.9618], ["O", 0.8023, 0.0847, 0.9617], ["Al", 0.5291, 0.1035, 0.8942], ["O", 0.4737, 0.9558, 0.8717], ["N", 0.884, 0.286, 0.6823], ["Er", 0.2519, 0.1351, 0.8721], ["O", 0.5191, 0.6999, 0.8161], ["O", 0.4475, 0.3696, 0.7372], ["O", 0.2001, 0.2961, 0.8546], ["O", 0.9993, 0.5301, 0.959], ["O", 0.0657, 0.0059, 0.9655], ["Al", 0.6476, 0.7095, 0.8401], ["Er", 0.6688, 0.5735, 0.7176], ["Al", 0.2286, 0.2769, 0.9382], ["O", 0.315, 0.9865, 0.739], ["O", 0.2988, 0.4288, 0.9169], ["O", 0.7166, 0.6122, 0.7651], ["Al", 0.0158, 0.7303, 0.7041]]}, "structure_after_r2scan": {"lattice_angstrom": [[9.567, 5.524, 0.0], [-9.567, 5.524, 0.0], [0.0, 0.0, 47.823]], "sites_fractional": [["Ga", 0.999, 0.4994, 0.5882], ["Ga", 0.1677, 0.8322, 0.5904], ["Ga", 0.9958, 0.999, 0.5886], ["Ga", 0.1631, 0.3314, 0.5846], ["Ga", 0.3343, 0.6615, 0.5878], ["Ga", 0.3325, 0.1656, 0.5796], ["Ga", 0.4923, 0.4929, 0.5884], ["Ga", 0.6699, 0.8287, 0.5845], ["Ga", 0.497, 0.0012, 0.5871], ["Ga", 0.6685, 0.3377, 0.5898], ["Ga", 0.8323, 0.665, 0.5885], ["Ga", 0.8248, 0.1627, 0.5863], ["N", 0.1676, 0.6667, 0.5747], ["N", 0.3281, 0.9962, 0.5731], ["N", 0.1633, 0.1631, 0.5732], ["N", 0.3316, 0.4959, 0.5724], ["N", 0.5004, 0.8325, 0.5738], ["N", 0.5009, 0.3327, 0.5736], ["N", 0.6622, 0.6562, 0.5736], ["N", 0.8335, 0.001, 0.5727], ["N", 0.6633, 0.1695, 0.5731], ["N", 0.8339, 0.5007, 0.5741], ["N", 0.001, 0.8339, 0.5754], ["N", 0.9946, 0.3309, 0.5737], ["Ga", 0.1667, 0.6667, 0.5335], ["Ga", 0.3323, 0.9971, 0.5319], ["Ga", 0.1643, 0.1657, 0.5317], ["Ga", 0.3341, 0.5005, 0.5322], ["Ga", 0.4997, 0.833, 0.5329], ["Ga", 0.5029, 0.3357, 0.5322], ["Ga", 0.6663, 0.6644, 0.5328], ["Ga", 0.8337, 0.0007, 0.5323], ["Ga", 0.6663, 0.1677, 0.5328], ["Ga", 0.8335, 0.5002, 0.5333], ["Ga", 0.0005, 0.8332, 0.5338], ["Ga", 0.9984, 0.3336, 0.5327], ["N", 0.0, 0.5, 0.519], ["N", 0.1667, 0.8333, 0.519], ["N", 0.0, 0.0, 0.519], ["N", 0.1667, 0.3333, 0.519], ["N", 0.3333, 0.6667, 0.519], ["N", 0.3333, 0.1667, 0.519], ["N", 0.5, 0.5, 0.519], ["N", 0.6667, 0.8333, 0.519], ["N", 0.5, 0.0, 0.519], ["N", 0.6667, 0.3333, 0.519], ["N", 0.8333, 0.6667, 0.519], ["N", 0.8333, 0.1667, 0.519], ["Ga", 0.0, 0.5, 0.4781], ["Ga", 0.1667, 0.8333, 0.4781], ["Ga", 0.0, 0.0, 0.4781], ["Ga", 0.1667, 0.3333, 0.4781], ["Ga", 0.3333, 0.6667, 0.4781], ["Ga", 0.3333, 0.1667, 0.4781], ["Ga", 0.5, 0.5, 0.4781], ["Ga", 0.6667, 0.8333, 0.4781], ["Ga", 0.5, 0.0, 0.4781], ["Ga", 0.6667, 0.3333, 0.4781], ["Ga", 0.8333, 0.6667, 0.4781], ["Ga", 0.8333, 0.1667, 0.4781], ["N", 0.1667, 0.6667, 0.4647], ["N", 0.3333, 1.0, 0.4647], ["N", 0.1667, 0.1667, 0.4647], ["N", 0.3333, 0.5, 0.4647], ["N", 0.5, 0.8333, 0.4647], ["N", 0.5, 0.3333, 0.4647], ["N", 0.6667, 0.6667, 0.4647], ["N", 0.8333, 1.0, 0.4647], ["N", 0.6667, 0.1667, 0.4647], ["N", 0.8333, 0.5, 0.4647], ["N", 0.0, 0.8333, 0.4647], ["N", 1.0, 0.3333, 0.4647], ["Ga", 0.1667, 0.6667, 0.4238], ["Ga", 0.3333, 1.0, 0.4238], ["Ga", 0.1667, 0.1667, 0.4238], ["Ga", 0.3333, 0.5, 0.4238], ["Ga", 0.5, 0.8333, 0.4238], ["Ga", 0.5, 0.3333, 0.4238], ["Ga", 0.6667, 0.6667, 0.4238], ["Ga", 0.8333, 1.0, 0.4238], ["Ga", 0.6667, 0.1667, 0.4238], ["Ga", 0.8333, 0.5, 0.4238], ["Ga", 0.0, 0.8333, 0.4238], ["Ga", 1.0, 0.3333, 0.4238], ["N", 0.0, 0.5, 0.4104], ["N", 0.1667, 0.8333, 0.4104], ["N", 0.0, 0.0, 0.4104], ["N", 0.1667, 0.3333, 0.4104], ["N", 0.3333, 0.6667, 0.4104], ["N", 0.3333, 0.1667, 0.4104], ["N", 0.5, 0.5, 0.4104], ["N", 0.6667, 0.8333, 0.4104], ["N", 0.5, 0.0, 0.4104], ["N", 0.6667, 0.3333, 0.4104], ["N", 0.8333, 0.6667, 0.4104], ["N", 0.8333, 0.1667, 0.4104], ["Ga", 0.0, 0.5, 0.3695], ["Ga", 0.1667, 0.8333, 0.3695], ["Ga", 0.0, 0.0, 0.3695], ["Ga", 0.1667, 0.3333, 0.3695], ["Ga", 0.3333, 0.6667, 0.3695], ["Ga", 0.3333, 0.1667, 0.3695], ["Ga", 0.5, 0.5, 0.3695], ["Ga", 0.6667, 0.8333, 0.3695], ["Ga", 0.5, 0.0, 0.3695], ["Ga", 0.6667, 0.3333, 0.3695], ["Ga", 0.8333, 0.6667, 0.3695], ["Ga", 0.8333, 0.1667, 0.3695], ["N", 0.1667, 0.6667, 0.3561], ["N", 0.3333, 1.0, 0.3561], ["N", 0.1667, 0.1667, 0.3561], ["N", 0.3333, 0.5, 0.3561], ["N", 0.5, 0.8333, 0.3561], ["N", 0.5, 0.3333, 0.3561], ["N", 0.6667, 0.6667, 0.3561], ["N", 0.8333, 1.0, 0.3561], ["N", 0.6667, 0.1667, 0.3561], ["N", 0.8333, 0.5, 0.3561], ["N", 0.0, 0.8333, 0.3561], ["N", 1.0, 0.3333, 0.3561], ["H", 0.3333, 1.0, 0.3347], ["H", 0.1667, 0.1667, 0.3347], ["H", 0.3333, 0.5, 0.3347], ["H", 0.5, 0.8333, 0.3347], ["H", 0.6667, 0.6667, 0.3347], ["H", 0.6667, 0.1667, 0.3347], ["H", 0.8333, 0.5, 0.3347], ["H", 0.0, 0.8333, 0.3347], ["H", 1.0, 0.3333, 0.3347], ["Ga", 0.9985, 0.504, 0.9972], ["Ga", 0.1926, 0.8454, 0.9981], ["Ga", 0.0152, 0.001, 0.001], ["Ga", 0.1576, 0.3303, 0.9983], ["Ga", 0.3324, 0.661, 0.9992], ["Ga", 0.3364, 0.1855, 0.9969], ["Ga", 0.4998, 0.4992, 0.0061], ["Ga", 0.6715, 0.8384, 0.0073], ["Ga", 0.4797, 0.0043, 0.9981], ["Ga", 0.6737, 0.3334, 0.9944], ["Ga", 0.8388, 0.6717, 0.9995], ["Ga", 0.8288, 0.1548, 0.9974], ["N", 0.1704, 0.6673, 0.0124], ["N", 0.3321, 0.0194, 0.0156], ["N", 0.1701, 0.1754, 0.014], ["N", 0.3305, 0.4957, 0.0136], ["N", 0.5006, 0.837, 0.0115], ["N", 0.5103, 0.3382, 0.0128], ["N", 0.6671, 0.6686, 0.0142], ["N", 0.8433, 0.9988, 0.0142], ["N", 0.6622, 0.1607, 0.0109], ["N", 0.8328, 0.5008, 0.0122], ["N", 0.0113, 0.8312, 0.0129], ["N", 0.9915, 0.3318, 0.0116], ["Ga", 0.1655, 0.6666, 0.0534], ["Ga", 0.3324, 0.0024, 0.0548], ["Ga", 0.1687, 0.1686, 0.054], ["Ga", 0.3308, 0.4986, 0.0546], ["Ga", 0.4979, 0.8345, 0.0542], ["Ga", 0.5013, 0.3305, 0.0539], ["Ga", 0.668, 0.6662, 0.0557], ["Ga", 0.8374, 0.003, 0.0551], ["Ga", 0.6657, 0.1662, 0.0524], ["Ga", 0.8328, 0.4988, 0.0529], ["Ga", 0.0026, 0.833, 0.0536], ["Ga", 0.9985, 0.3335, 0.0529], ["N", 0.0, 0.5, 0.0677], ["N", 0.1667, 0.8333, 0.0677], ["N", 0.0, 0.0, 0.0677], ["N", 0.1667, 0.3333, 0.0677], ["N", 0.3333, 0.6667, 0.0677], ["N", 0.3333, 0.1667, 0.0677], ["N", 0.5, 0.5, 0.0677], ["N", 0.6667, 0.8333, 0.0677], ["N", 0.5, 0.0, 0.0677], ["N", 0.6667, 0.3333, 0.0677], ["N", 0.8333, 0.6667, 0.0677], ["N", 0.8333, 0.1667, 0.0677], ["Ga", 0.0, 0.5, 0.1086], ["Ga", 0.1667, 0.8333, 0.1086], ["Ga", 0.0, 0.0, 0.1086], ["Ga", 0.1667, 0.3333, 0.1086], ["Ga", 0.3333, 0.6667, 0.1086], ["Ga", 0.3333, 0.1667, 0.1086], ["Ga", 0.5, 0.5, 0.1086], ["Ga", 0.6667, 0.8333, 0.1086], ["Ga", 0.5, 0.0, 0.1086], ["Ga", 0.6667, 0.3333, 0.1086], ["Ga", 0.8333, 0.6667, 0.1086], ["Ga", 0.8333, 0.1667, 0.1086], ["N", 0.1667, 0.6667, 0.122], ["N", 0.3333, 1.0, 0.122], ["N", 0.1667, 0.1667, 0.122], ["N", 0.3333, 0.5, 0.122], ["N", 0.5, 0.8333, 0.122], ["N", 0.5, 0.3333, 0.122], ["N", 0.6667, 0.6667, 0.122], ["N", 0.8333, 1.0, 0.122], ["N", 0.6667, 0.1667, 0.122], ["N", 0.8333, 0.5, 0.122], ["N", 0.0, 0.8333, 0.122], ["N", 1.0, 0.3333, 0.122], ["Ga", 0.1667, 0.6667, 0.1629], ["Ga", 0.3333, 1.0, 0.1629], ["Ga", 0.1667, 0.1667, 0.1629], ["Ga", 0.3333, 0.5, 0.1629], ["Ga", 0.5, 0.8333, 0.1629], ["Ga", 0.5, 0.3333, 0.1629], ["Ga", 0.6667, 0.6667, 0.1629], ["Ga", 0.8333, 1.0, 0.1629], ["Ga", 0.6667, 0.1667, 0.1629], ["Ga", 0.8333, 0.5, 0.1629], ["Ga", 0.0, 0.8333, 0.1629], ["Ga", 1.0, 0.3333, 0.1629], ["N", 0.0, 0.5, 0.1763], ["N", 0.1667, 0.8333, 0.1763], ["N", 0.0, 0.0, 0.1763], ["N", 0.1667, 0.3333, 0.1763], ["N", 0.3333, 0.6667, 0.1763], ["N", 0.3333, 0.1667, 0.1763], ["N", 0.5, 0.5, 0.1763], ["N", 0.6667, 0.8333, 0.1763], ["N", 0.5, 0.0, 0.1763], ["N", 0.6667, 0.3333, 0.1763], ["N", 0.8333, 0.6667, 0.1763], ["N", 0.8333, 0.1667, 0.1763], ["Ga", 0.0, 0.5, 0.2172], ["Ga", 0.1667, 0.8333, 0.2172], ["Ga", 0.0, 0.0, 0.2172], ["Ga", 0.1667, 0.3333, 0.2172], ["Ga", 0.3333, 0.6667, 0.2172], ["Ga", 0.3333, 0.1667, 0.2172], ["Ga", 0.5, 0.5, 0.2172], ["Ga", 0.6667, 0.8333, 0.2172], ["Ga", 0.5, 0.0, 0.2172], ["Ga", 0.6667, 0.3333, 0.2172], ["Ga", 0.8333, 0.6667, 0.2172], ["Ga", 0.8333, 0.1667, 0.2172], ["N", 0.1667, 0.6667, 0.2306], ["N", 0.3333, 1.0, 0.2306], ["N", 0.1667, 0.1667, 0.2306], ["N", 0.3333, 0.5, 0.2306], ["N", 0.5, 0.8333, 0.2306], ["N", 0.5, 0.3333, 0.2306], ["N", 0.6667, 0.6667, 0.2306], ["N", 0.8333, 1.0, 0.2306], ["N", 0.6667, 0.1667, 0.2306], ["N", 0.8333, 0.5, 0.2306], ["N", 0.0, 0.8333, 0.2306], ["N", 1.0, 0.3333, 0.2306], ["H", 0.3333, 1.0, 0.2519], ["H", 0.1667, 0.1667, 0.2519], ["H", 0.3333, 0.5, 0.2519], ["H", 0.5, 0.8333, 0.2519], ["H", 0.6667, 0.6667, 0.2519], ["H", 0.6667, 0.1667, 0.2519], ["H", 0.8333, 0.5, 0.2519], ["H", 0.0, 0.8333, 0.2519], ["H", 1.0, 0.3333, 0.2519], ["Er", 0.8376, 0.8353, 0.6522], ["O", 0.1383, 0.8907, 0.6873], ["Er", 0.6506, 0.4311, 0.7963], ["N", 0.5363, 0.55, 0.8629], ["O", 0.6776, 0.8833, 0.6768], ["O", 0.6942, 0.3981, 0.6948], ["Er", 0.3244, 0.8197, 0.7705], ["Er", 0.4727, 0.173, 0.7348], ["O", 0.802, 0.1598, 0.6258], ["O", 0.4256, 0.7449, 0.9042], ["O", 0.9969, 0.3712, 0.908], ["N", 0.0172, 0.7503, 0.7411], ["O", 0.6951, 0.2558, 0.8885], ["N", 0.3315, 0.9225, 0.8093], ["O", 0.8974, 0.6289, 0.8788], ["Al", 0.0587, 0.1229, 0.7588], ["O", 0.0586, 0.9768, 0.7751], ["O", 0.9749, 0.0363, 0.682], ["Er", 0.4962, 0.7164, 0.7016], ["O", 0.6964, 0.8716, 0.8499], ["O", 0.7789, 0.6723, 0.8232], ["Er", 0.35, 0.9895, 0.6622], ["O", 0.1318, 0.0843, 0.7276], ["O", 0.6727, 0.8039, 0.9247], ["O", 0.607, 0.4607, 0.9168], ["O", 0.141, 0.1341, 0.9128], ["O", 0.6877, 0.8179, 0.6221], ["Al", 0.7224, 0.2506, 0.6971], ["Er", 0.5446, 0.6878, 0.771], ["Er", 0.801, 0.226, 0.929], ["O", 0.6735, 0.7783, 0.7282], ["Al", 0.1362, 0.9372, 0.7447], ["Er", 0.3115, 0.3752, 0.7076], ["O", 0.5823, 0.1411, 0.674], ["Er", 0.1675, 0.5268, 0.932], ["Er", 0.6586, 0.9231, 0.8899], ["O", 0.1579, 0.3294, 0.6229], ["N", 0.6689, 0.3418, 0.6297], ["Er", 0.0155, 0.2509, 0.8757], ["O", 0.7549, 0.4287, 0.8374], ["O", 0.0273, 0.6954, 0.8198], ["O", 0.4402, 0.4384, 0.6262], ["Al", 0.3187, 0.7906, 0.8817], ["Er", 0.5133, 0.3589, 0.6607], ["O", 0.1208, 0.4089, 0.727], ["N", 0.497, 0.0139, 0.6258], ["O", 0.3866, 0.5694, 0.7371], ["O", 0.2042, 0.2957, 0.7666], ["O", 0.6224, 0.1204, 0.8182], ["O", 0.0382, 0.5804, 0.6881], ["O", 0.811, 0.6847, 0.9626], ["Al", 0.1405, 0.0526, 0.6906], ["O", 0.8572, 0.6865, 0.6862], ["O", 0.839, 0.6694, 0.6272], ["N", 0.4676, 0.2167, 0.7807], ["O", 0.3772, 0.81, 0.6761], ["Er", 0.5139, 0.8825, 0.8261], ["N", 0.6829, 0.3293, 0.9548], ["Al", 0.0471, 0.4208, 0.6959], ["Er", 0.1881, 0.6617, 0.6501], ["Er", 0.7164, 0.1209, 0.7721], ["Er", 0.5082, 0.5884, 0.9079], ["O", 0.1969, 0.8392, 0.6292], ["O", 0.2955, 0.7124, 0.8475], ["Er", 0.5329, 0.8467, 0.6413], ["N", 0.5049, 0.5314, 0.6864], ["O", 0.8627, 0.0792, 0.9018], ["Al", 0.4491, 0.1132, 0.8133], ["Er", 0.8112, 0.0201, 0.7101], ["Er", 0.2294, 0.0075, 0.938], ["O", 0.4498, 0.4532, 0.7958], ["O", 0.8924, 0.0994, 0.7533], ["N", 0.3476, 0.6429, 0.6269], ["N", 0.316, 0.1892, 0.6795], ["O", 0.0169, 0.8369, 0.9195], ["N", 0.546, 0.893, 0.7751], ["N", 0.3534, 0.2371, 0.9579], ["O", 0.7845, 0.3349, 0.7892], ["N", 0.4202, 0.1688, 0.9053], ["O", 0.1698, 0.6999, 0.9055], ["Al", 0.2244, 0.4744, 0.7567], ["O", 0.446, 0.2136, 0.8429], ["Al", 0.5171, 0.2939, 0.9365], ["Er", 0.599, 0.3754, 0.8732], ["O", 0.6649, 0.1619, 0.7301], ["Al", 0.0618, 0.7651, 0.8916], ["Al", 0.2018, 0.8051, 0.8345], ["O", 0.5923, 0.0346, 0.9211], ["Er", 0.9846, 0.1955, 0.649], ["N", 0.3411, 0.9155, 0.966], ["Al", 0.3775, 0.3158, 0.7723], ["Al", 0.6518, 0.172, 0.6383], ["Er", 0.9284, 0.7487, 0.7831], ["Al", 0.7834, 0.2868, 0.8255], ["O", 0.9827, 0.0151, 0.6267], ["O", 0.1366, 0.3296, 0.9604], ["O", 0.2643, 0.6009, 0.7813], ["O", 0.0029, 0.5119, 0.6271], ["Er", 0.4894, 0.8477, 0.946], ["O", 0.1923, 0.4405, 0.6722], ["O", 0.9114, 0.2667, 0.8405], ["Er", 0.832, 0.5545, 0.9356], ["N", 0.1932, 0.8893, 0.8674], ["Er", 0.8475, 0.5182, 0.6532], ["Er", 0.9065, 0.9514, 0.9326], ["Er", 0.3537, 0.4864, 0.8342], ["Al", 0.88, 0.6123, 0.8426], ["Al", 0.3049, 0.4694, 0.6395], ["O", 0.3515, 0.6427, 0.9617], ["O", 0.8044, 0.0847, 0.9614], ["Al", 0.5333, 0.102, 0.8941], ["O", 0.4852, 0.9572, 0.871], ["N", 0.8853, 0.2574, 0.6868], ["Er", 0.2599, 0.1256, 0.872], ["O", 0.525, 0.6932, 0.8159], ["O", 0.4513, 0.3582, 0.7374], ["O", 0.211, 0.2875, 0.8546], ["O", 0.9966, 0.5247, 0.9586], ["O", 0.062, 0.0062, 0.9645], ["Al", 0.6501, 0.7009, 0.8403], ["Er", 0.6872, 0.5792, 0.7181], ["Al", 0.2296, 0.2787, 0.9374], ["O", 0.3079, 0.9706, 0.7416], ["O", 0.3008, 0.4326, 0.9166], ["O", 0.7176, 0.6018, 0.766], ["Al", 0.0181, 0.7249, 0.7034]]}, "definitions": "The barrier for holes is the channel's valence edge less the insulator's, and that for electrons is the insulator's conduction edge less the channel's. By our own rule, the glass's valence edge passes over one filled level for every 20 anions, which in oxides usually puts it 0.2 to 0.7 eV under the highest, and with nitrogen can put it further. Its conduction edge passes over up to as many empty levels that are spread over fewer than ten atoms.", "run_times": ["r²SCAN and HSE06 on the channel's crystal in our DFT code (4 atoms): 11 s on 16 vCPUs (Intel Xeon).", "melt, quench and vibrations of the glass with PET-MAD, 6 runs (111 atoms): 1,157 to 2,436 s each on 4 vCPUs (AMD EPYC, Intel Xeon).", "r²SCAN relaxation of the glass in our DFT code, 6 runs (111 atoms): 177 to 427 s each on 16 vCPUs (AMD EPYC, Intel Xeon).", "levels of the glass in our DFT code, once with HSE06 and twice with dielectric-dependent PBE0, 6 runs (111 atoms): 336 to 546 s each on 16 vCPUs (Intel Xeon).", "melt and quench of the insulator on the channel with PET-MAD, 10 runs (294 atoms): 498 to 1,694 s each on 16 vCPUs (AMD EPYC, Intel Xeon).", "r²SCAN relaxation of the stack in our DFT code, 10 runs (384 atoms): 398 to 1,455 s each on 16 vCPUs (Intel Xeon)."]}